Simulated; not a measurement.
{"formula": "Ti5Tc4Cu", "space_group": "P4/mmm", "property": "optical response and colour of a metal", "method": {"name": "r²SCAN", "program": "dft", "known_error": "In our tests on 21 metals, its reflectance near 633 nm missed the measured one by 4 percentage points in the median, but by 19 to 28 in copper, TiN and AuAl₂, and in an earlier test by 38 in VN."}, "notes": ["The spectrum is that of independent particles, without local fields or spin–orbit coupling. The free electrons' damping isn't calculated, but taken as 0.1 eV. The transitions between bands are smeared by 0.1 eV, and their lifetimes, which would smooth peaks and dips, are left out.", "A reflectance is a flat surface's at normal incidence, and the colour is that of its mirror reflection in daylight. They and ε are means over polarisations. The film is free-standing and has that mean ε, and the sunlight is AM1.5G. The sphere is far smaller than the wavelength, and a value for a range is a mean over photon energy.", "The lowest plasmon is taken as the first energy at which ε₁ rises through zero with an ε₂ under 2, or under 5 if that zero is sharp. The strongest peak of energy loss can lie far higher. Over 8 eV ε₁ often grazes zero, so the plasmon can be many eV wide, and another zero could have counted. Its energy hasn't been tested against measurement."], "values": {"unscreened_plasma_energy_of_free_electrons_eV": 4.85, "least_unscreened_plasma_energy_over_polarisations_eV": 4.41, "polarisation_of_plasmon_and_onset": "across c", "lowest_plasmon_eV": 11.42, "interband_onset_eV": null, "reflectance_percent": {"450 nm": 56, "550 nm": 55, "633 nm": 54, "650 nm": 54}, "permittivity_at_633_nm": {"ε1": 10, "ε2": 27}, "interband_ε2": {"0.5 eV": 76, "0.75 eV": 50, "1 eV": 27, "1.25 eV": 19, "1.5 eV": 21, "2 eV": 26, "3 eV": 28, "5 eV": 13}, "colour_CIELAB": {"L*": 79, "a*": 0, "b*": -2, "C*": 2}, "sunlight_absorbed_by_an_opaque_piece_percent": 41, "daylight_through_a_10_nm_film_percent": 15, "width_of_hyperbolic_range_eV": 0.0, "absorption_of_a_small_sphere_in_water_um2_per_um3": {"400 to 700 nm": 8.4, "700 to 1350 nm": 5.3}, "mean_interband_ε2_from_800_to_2500_nm": 35}, "structure": {"cell": {"a": 3.11, "c": 15.22}, "sites": [["Ti", "1a", 0, 0, 0], ["Ti", "2g", 0, 0, 0.201], ["Ti", "2g", 0, 0, 0.397], ["Tc", "2h", 0.5, 0.5, 0.1019], ["Tc", "2h", 0.5, 0.5, 0.3067], ["Cu", "1d", 0.5, 0.5, 0.5]], "relaxed_in": "r²SCAN", "starting_structure": "a calculated one from the Open Quantum Materials Database"}, "ground_state": {"method": "r²SCAN", "program": "dft", "energy_above_hull_meV_per_atom": 17, "magnetic_order": "none"}, "notes_on_the_results": {"notes": ["The free electrons' plasma energy is 4.85 eV (5.1 across c and 4.4 along c). The plasmon is given for light polarised across c, where the crystal conducts best. That polarisation's ε₁ first rises through zero at 1.28 eV, but with an ε₂ of 23 that is too damped to count as a plasmon. The lowest zero that is sharp, or has little loss, is the plasmon at 11.42 eV.", "Up to 8 eV, the mean ε₂ of the transitions between bands has a local peak of 28 at 2.9 eV. For light polarised across c, the ε₂ of the transitions between bands is already over 1 at 0.3 eV, the lowest energy that is looked at, so no onset is given. A clear window, in which it stays under 1 just above the plasmon, is looked for only where the plasmon lies under 5 eV.", "At 633 nm, depending on the polarisation, it reflects 53% across c and 56% along c, a contrast of 2 points by the unrounded values.", "Between 0.5 and 5 eV, a small sphere of it in water absorbs with its most prominent peak at 1.30 eV, where its cross-section for each volume is 6.8 μm² per μm³ and ε is −2.1 + 16i for the polarisation that absorbs most. By 5 eV that cross-section has risen further, to 33. The sphere's plasmon needs ε₁ near −3.5 and a small ε₂."]}, "run_times": {"this_property": ["r²SCAN single point with independent-particle optics (10 atoms, 392 k-points, 163 bands, k·p interpolation between the k-points): 1.8 min on 4 vCPUs (Intel Xeon)."]}}